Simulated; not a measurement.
{"formula": "TaNb2Ga", "space_group": "P4/mmm", "property": "relaxed structure and formation energy", "method": {"name": "r²SCAN", "program": "dft", "known_error": "On alloys and other crystals with few anions or none in our tests, it missed measured formation enthalpies by 0.05 eV per atom and volumes by 1.5% on average. Its competing phases and elements may have used any of our builds. Put on one zero, their energies agreed within 0.13 meV per atom in nine of ten, but about one magnetic run in fifty ended in another state."}, "notes": ["A learned potential took the relaxation's first steps, and DFT finished it. No distortion of lower symmetry was looked for, except any that an order of spins or orbitals brings, so the crystal may be unstable against one.", "The values with spin–orbit coupling rest on a further run, with no atom moved. All the others leave it out.", "The hull is built from a list of measured and predicted phases of these elements, in the same method. Most of those were relaxed by a learned potential and then loosely by DFT, which in a few left the potential's cell as it was.", "In our tests the cohesive energies of 22 transition metals missed by 0.4 eV per atom on average, and a compound carries its elements' errors in proportion.", "The states at the Fermi level are averaged over about 0.1 eV.", "The formation energy is relative to bcc Ta, bcc Nb and α-Ga.", "Our list of phases has no other structure of this formula, so none was compared."], "structure": {"cell": {"a": 3.388, "c": 5.983}, "sites": [["Ta", "1a", 0, 0, 0], ["Nb", "2h", 0.5, 0.5, 0.2603], ["Ga", "1b", 0, 0, 0.5]], "relaxed_in": "r²SCAN", "before_relaxation": {"source": "a calculated one from the Alexandria database", "space_group": "P4/mmm", "cell": {"a": 3.402, "c": 6.046}, "sites": [["Ta", "1a", 0, 0, 0], ["Nb", "2h", 0.5, 0.5, 0.2589], ["Ga", "1b", 0, 0, 0.5]]}}, "values": {"formation_energy_eV_per_atom": -0.238, "energy_above_hull_meV_per_atom": 47, "cohesive_energy_eV_per_atom": 6.15, "band_gap_eV": 0.0, "states_at_fermi_level_per_eV_per_atom": 0.42, "unenhanced_sommerfeld_coefficient_mJ_per_K2_per_mol_of_atoms": 0.99, "density_g_per_cm3": 10.55, "volume_Å3_per_atom": 17.17, "magnetic_order": "none", "formation_energy_with_spin_orbit_eV_per_atom": -0.238, "band_gap_with_spin_orbit_eV": 0.0, "states_at_fermi_level_with_spin_orbit_per_eV_per_atom": 0.42, "dimensions_of_bonding": 3, "is_polar": false, "nearest_neighbours_Å": {"Nb–Ga": 2.79, "Ta–Nb": 2.86}, "neighbours": {"Ta": "8 Nb at 2.86 Å, 2 Ga at 2.99 Å and 4 Ta at 3.39 Å", "Nb": "4 Ga at 2.79 Å, 4 Ta at 2.86 Å and 6 Nb (1 at 2.87, 1 at 3.12 and 4 at 3.39 Å)", "Ga": "8 Nb at 2.79 Å and 2 Ta at 2.99 Å"}, "shortest_distances_of_other_pairs_Å": {"Ga–Ga": 3.39}, "lowest_mixture_of_other_formulas": [{"formula": "Nb3Ga2", "space_group": "P4/mbm", "share_of_atoms": 0.556, "formation_energy_eV_per_atom": -0.449, "structure_is_from": "the Materials Project"}, {"formula": "TaNb6Ga", "space_group": "Pm-3", "share_of_atoms": 0.222, "formation_energy_eV_per_atom": -0.146, "structure_is_from": "Alexandria"}, {"formula": "Ta", "space_group": "P-42_1m", "share_of_atoms": 0.222, "formation_energy_eV_per_atom": -0.01, "lies_below_the_elements_reference": true, "structure_is_from": "the Materials Project"}], "energy_above_that_mixture_meV_per_atom": 47}, "notes_on_the_results": {"notes": ["No lower state came from starting with parallel spins."]}, "run_times": {"relaxation_and_ground_state": ["The learned potential PET-MAD, first guess at the structure, which DFT may not use (4 atoms): 13 s on 4 vCPUs (AMD EPYC).", "r²SCAN single point, 4 runs (4 atoms): from 5 s (486 k-points, light settings) to 8 s (486 k-points, spin-polarised, light settings) on 4 vCPUs (AMD EPYC), summing to 28 s.", "r²SCAN relaxation (4 atoms, 512 k-points, 5 steps): 9 s on 4 vCPUs (AMD EPYC).", "r²SCAN relaxation (4 atoms, 3,072 k-points, 5 steps): 10 s on 16 vCPUs (AMD EPYC).", "r²SCAN single point with band energies (4 atoms, 640 k-points, bands at 288 k-points): 10 s on 4 vCPUs (AMD EPYC).", "r²SCAN single point with density of states (4 atoms, 2,000 k-points): 13 s on 4 vCPUs (AMD EPYC).", "r²SCAN+SOC single point with density of states (4 atoms, 2,000 k-points): 13 s on 16 vCPUs (AMD EPYC).", "Together these used 11 vCPU-minutes."]}}